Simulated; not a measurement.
{"formula": "NaY(CO3)F2", "space_group": "Pnma", "property": "band gap under pressure", "method": {"name": "r²SCAN, from cells of slightly less and more volume with the shape and atoms relaxed, at 0 K", "program": "dft", "known_error": "In our tests of r²SCAN on nine mostly stiff crystals without moments, the gap's dE/d ln V was on average 1.0 eV from the measured one and its dE/dP 7 meV per GPa, though a soft crystal's error per GPa can be many times that."}, "notes": ["The remaining notes are on the crystal's structure and ground state.", "The gap in r²SCAN is typically 20 to 30% too narrow, by our tests."], "caution": "Some of these results are doubtful; see the notes after them.", "structure": {"cell": {"a": 6.309, "b": 6.955, "c": 9.157}, "sites": [["Na", "4c", 0.1699, 0.25, 0.2178], ["Y", "4c", 0.0113, 0.25, 0.5773], ["C", "4c", 0.4579, 0.25, 0.5585], ["O", "4c", 0.1571, 0.25, 0.9567], ["O", "4c", 0.3346, 0.25, 0.447], ["O", "4c", 0.3672, 0.25, 0.6858], ["F", "8d", 0.0437, 0.5605, 0.6307]], "relaxed_in": "r²SCAN", "starting_structure": "a measured one from the Crystallography Open Database"}, "values": {"gap_slope_with_pressure_meV_per_GPa": 16.2, "gap_slope_with_log_volume_eV": -1.21, "least_direct_gap_slope_with_log_volume_eV": -0.88, "hydrostatic_bulk_modulus_GPa": 74.5}, "ground_state": {"method": "r²SCAN", "program": "dft", "energy_above_hull_meV_per_atom": 0, "band_gap_eV": 6.0, "magnetic_order": "none"}, "notes_on_the_results": {"notes": ["With 2% less and more volume (steps of 0.02 in ln V), and the shape and atoms relaxed, the pressure changes by +1.56 and −1.42 GPa, which is a bulk modulus of 74.5 GPa. Each 1% of volume changes a by 0.19%, b by 0.43% and c by 0.39%.", "The r²SCAN gap changes by +22 meV when squeezed and by −26 meV when stretched, so dE/d ln V is −1.21 eV and dE/dP is 16.2 meV per GPa.", "The least direct gap changes by +16 meV when squeezed and by −19 meV when stretched, so its dE/d ln V is −0.88 eV and its dE/dP is 11.8 meV per GPa.", "A slope of under 1 eV in the volume is within the method's error, so even its sign is unsure."]}, "run_times": {"this_property": ["r²SCAN relaxation in a fixed cell, 6 runs (32 atoms, 96 k-points): from 20 s (1 step) to 45 s (6 steps) on 16 vCPUs (Intel Xeon), summing to 3.4 min.", "r²SCAN single point with band energies, 3 runs (32 atoms, 24 k-points): from 15 s (bands at 50 k-points) to 25 s (bands at 49 k-points) on 16 vCPUs (Intel Xeon), summing to 55 s.", "Together these used 70 vCPU-minutes."]}}